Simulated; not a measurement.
{"formula": "Cs2Ag2TiS4", "space_group": "P4_2/mcm", "property": "relaxed structure and ground state", "method": {"name": "MS2", "program": "VASP 6.6.1", "in_general": "The crystal is relaxed with density functional theory in VASP, a plane-wave PAW code, using MS2, a meta-GGA functional, with spin. DFT starts from a learned potential's guess (PET-MAD or PET-OMat) where that lies near the starting structure, and from the starting structure too where the guess goes far. A few collinear magnetic orders are tried wherever a moment survives, and the relaxation keeps the starting symmetry unless such an order lowers it. All this is at 0 K, for perfectly ordered crystals, without zero-point energy, spin–orbit coupling, a Hubbard U or long-range dispersion forces. VASP gives the energies, forces and stresses, and our own optimiser moves the atoms and the cell, with the stress corrected for the finite cutoff. In our tests, runs on one structure settled in states up to 0.17 eV per atom apart, and volumes were up to 8% too small."}, "structure": {"cell": {"a": 6.03, "c": 13.802}, "sites": [["Cs", "4i", 0.2675, 0.2675, 0], ["Ag", "4e", 0, 0.5, 0.25], ["Ti", "2b", 0, 0, 0.25], ["S", "8o", 0.2153, 0.2153, 0.3499]], "relaxed_in": "MS2", "starting_structure": "a measured one from the Crystallography Open Database", "before_relaxation": {"space_group": "P4_2/mcm", "cell": {"a": 6.024, "c": 13.566}, "sites": [["Cs", "4i", 0.2714, 0.2714, 0], ["Ag", "4e", 0, 0.5, 0.25], ["Ti", "2b", 0, 0, 0.25], ["S", "8o", 0.2148, 0.2148, 0.3519]]}}, "values": {"volume_Å3_per_atom": 27.88, "density_g_per_cm3": 4.35, "formation_energy_eV_per_atom": -1.075, "band_gap_eV": 1.7, "least_direct_gap_eV": 2.07, "magnetic_order": "none"}, "measured": ["Measured at 153 K: a = 6.024 Å and c = 13.566 Å (Huang and Ibers, Inorganic Chemistry, 2001; COD 4319682). The relaxed volume is 1.9% larger. In the measured cell, the relaxed fractional coordinates put every atom within 0.04 Å of its measured place."], "notes_on_the_results": {"notes": ["Relaxed Cs₂Ag₂TiS₄: space group P4_2/mcm, 18 atoms in the primitive cell, 27.88 Å³ per atom, 4.35 g/cm³", "Neighbours: Cs has 8 S (4 at 3.59 and 4 at 3.76 Å) [CsS₈ cube]. Ag has 4 S at 2.56 Å and 2 Ti at 3.02 Å [AgS₄ tetrahedron, angles 96 to 119°]. Ti has 4 S at 2.30 Å and 4 Ag at 3.02 Å [TiS₄ tetrahedron]. S has 1 Ti at 2.30 Å, 2 Ag at 2.56 Å and 4 Cs (2 at 3.59 and 2 at 3.76 Å). The shortest Cs–Cs distance is 3.97 Å.", "Formation energy: −1.075 eV per atom, from bcc Cs (space group Im-3m), fcc Ag (space group Fm-3m), hcp Ti (space group P6_3/mmc) and orthorhombic S₈ (space group Fddd).", "Magnetism: no moments survive from a start with parallel spins.", "Band gap (MS2): 1.70 eV, indirect, from M to Γ. The least direct gap is 2.07 eV, at M."]}, "run_times": {"this_calculation": ["VASP, MS2 single point (18 atoms, 18 k-points, spin-polarised, light settings): 10 min on 4 vCPUs (Intel Xeon).", "VASP, MS2 single point (18 atoms, 75 k-points): 4.9 min on 16 vCPUs (AMD EPYC).", "The learned potential PET-OMat, finite-difference Hessian to precondition DFT's relaxation (18 atoms): 10 s on 4 vCPUs (AMD EPYC).", "VASP, MS2 relaxation (18 atoms, 18 k-points, 3 steps): 4.3 min on 16 vCPUs (Intel Xeon).", "VASP, MS2 single point with band energies (18 atoms, 18 k-points, bands at 41 k-points): 9.9 min on 16 vCPUs (AMD EPYC).", "Together these used 5.8 vCPU-hours."]}}